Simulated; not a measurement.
{"formula": "Na2UF6", "space_group": "P-3", "property": "electric field gradients and quadrupole couplings", "method": {"name": "r²SCAN+U (U = 1 eV on uranium)", "program": "dft", "known_error": "In our tests on 74 crystals, none a known magnet or with a U, 83 quadrupole couplings lay typically 10% from the measured ones, but small ones can be far off, and in four salts with nearly degenerate d orbitals Fe's Mössbauer splittings were mostly 1.6 to 3 times too large."}, "notes": ["The gradients are for atoms at rest. Vzz is the tensor's principal value of largest size. A coupling is the size of eQVzz/h, for the isotope's tabulated quadrupole moment Q (Stone, IAEA, INDC(NDS)-0833, 2021). A site's number counts its element's sites in the structure's order.", "Spin–orbit coupling is left out, which can move the gradients at and beside U. In our tests it moved some heavy elements' by next to nothing, and Bi's in Bi₂Se₃ by over half.", "The remaining notes are on the crystal's structure and ground state.", "The ground state's moments on uranium are the spins alone, without the orbital moments that spin–orbit coupling brings. The real moments on uranium, and their order, may be quite different, or they may vanish.", "In our tests on UO₂, CeO₂ and CeF₃, the gap in r²SCAN+U was about 1 to 3 eV too narrow (against the measured gaps in Chen and Kaltsoyannis, J. Phys. Chem. C 126, 11426, 2022; Lukens et al., Chemical Science, 2023; and Itoh et al., Journal of Luminescence, 2009).", "With spin–orbit coupling a gap in r²SCAN+U is usually too narrow, so it needn't be nearer the real one than the gap without.", "r²SCAN+U can choose the wrong magnetic order, or give one to a crystal that really has none."], "caution": "The crystal's structure or ground state is in some doubt; see the notes after the results.", "values": {"sites": {"Na1": {"Vzz_1e21_V_per_m2": 1.13, "asymmetry": 0.0, "Vzz_axis": "along c", "isotope": "23Na", "quadrupole_coupling_size_MHz": 2.84, "highest_NQR_line_MHz": 1.42}, "Na2": {"Vzz_1e21_V_per_m2": 1.66, "asymmetry": 0.0, "Vzz_axis": "along c", "isotope": "23Na", "quadrupole_coupling_size_MHz": 4.19, "highest_NQR_line_MHz": 2.09}, "Na3": {"Vzz_1e21_V_per_m2": 0.085, "asymmetry": 0.0, "Vzz_axis": "along c", "isotope": "23Na", "quadrupole_coupling_size_MHz": 0.213, "highest_NQR_line_MHz": 0.107}, "U": {"Vzz_1e21_V_per_m2": null}, "F1": {"Vzz_1e21_V_per_m2": 3.6, "asymmetry": 0.26}, "F2": {"Vzz_1e21_V_per_m2": 3.2, "asymmetry": 0.29}}}, "structure": {"cell": {"a": 6.085, "c": 7.165}, "sites": [["Na", "1a", 0, 0, 0], ["Na", "1b", 0, 0, 0.5], ["Na", "2d", "1/3", "2/3", 0.1255], ["U", "2d", "1/3", "2/3", 0.6428], ["F", "6g", 0.0841, 0.3917, 0.393], ["F", "6g", 0.0925, 0.384, 0.8559]], "relaxed_in": "r²SCAN+U (U = 1 eV on uranium)", "starting_structure": "a measured one from the Crystallography Open Database"}, "ground_state": {"method": "r²SCAN+U", "program": "dft", "energy_above_hull_meV_per_atom": 0, "magnetic_order": "antiferromagnetic", "kind_of_order_is_decided_in_this_method": false}, "notes_on_the_results": {"notes": ["In 10²¹ V/m², Vzz comes out as −12.2 (asymmetry 0.00) at U. That isn't given as a value, since the f shell may be partly filled, and this calculation can't be relied on for which of its orbitals are filled.", "The gradients are those of the magnetic state, whose order, uneven filling of the orbitals or slight distortion can give a site a gradient or an asymmetry that the structure's symmetry forbids. Where it makes a site's atoms differ, the largest is given. Vzz runs from +0.082 to +0.085 at Na3. An NQR line leaves out the hyperfine field of that order, which would split it.", "The remaining notes are on the crystal's structure and ground state.", "The crystal's relaxation began in space group P3 with 18 atoms in the primitive cell, and ended within 0.03 Å of the higher symmetry of space group P-3.", "The magnetic order is undecided, since the lowest states are too close to rank with confidence.", "The gap depends on the order: in r²SCAN+U and on the same k-points, another state, with a net moment of 2.0 μB per formula unit, has a gap that is 0.14 eV narrower.", "The electrons with a U may settle in several states, and this is the lowest that a search found in this cell."]}, "run_times": {"this_property": ["r²SCAN+U single point with electric field gradients (18 atoms, 180 k-points, spin-polarised): 35 s on 16 vCPUs (AMD EPYC)."]}}